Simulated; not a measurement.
{"formula": "C11H13Br2N3Ni", "space_group": "P-1", "property": "relaxed structure and formation energy", "method": {"name": "r²SCAN+rVV10", "program": "dft", "known_error": "On molecular and organic crystals with hydrogen in our tests, none with a Hubbard U, it put 14 formation energies 0.1 eV per atom below their measured enthalpies, and made volumes 5% too small, on average. Its competing phases and elements may have used any of our builds. Put on one zero, their energies agreed within 0.13 meV per atom in nine of ten, but about one magnetic run in fifty ended in another state."}, "notes": ["The hull is built from a list of measured and predicted phases of these elements, in the same method. Most of those were relaxed by a learned potential and then loosely by DFT, which in a few left the potential's cell as it was.", "In our tests the cohesive energies of 22 transition metals missed by 0.4 eV per atom on average, and a compound carries its elements' errors in proportion.", "The formation energy leaves out zero-point energy, which matters with so much hydrogen.", "The cohesive energy is relative to free atoms, and not to free molecules.", "An organic compound can lie far above the hull and still keep, since its bonds change only over high barriers.", "The groups are judged by their atoms' distances, and leave out bonds to metals.", "A label such as N1 counts that element's sites, in the structure's order.", "Our list of phases has no other structure of this formula, so none was compared.", "Its gap is called direct or indirect in the zone of the magnetic cell, which is twice as large as the crystal's primitive cell and folds its bands.", "Without a U, the gap in r²SCAN+rVV10 of a compound with moments on an open d shell can be several times too narrow.", "r²SCAN+rVV10 can choose the wrong magnetic order, or give one to a crystal that really has none."], "caution": "Some of these results are doubtful; see the notes after them.", "values": {"formation_energy_eV_per_atom": -0.118, "energy_above_hull_meV_per_atom": 192, "cohesive_energy_eV_per_atom": 4.7, "band_gap_eV": 1.97, "gap_is_direct": true, "least_direct_gap_eV": 1.97, "density_g_per_cm3": 2.16, "volume_Å3_per_atom": 10.38, "magnetic_order": "antiferromagnetic", "kind_of_order_is_decided_in_this_method": true, "net_moment_μB_per_formula_unit": 0.0, "covalent_groups_of_non_metals_per_formula_unit": {"C11H13N3": 1}, "dimensions_of_bonding": 0, "is_polar": false, "nearest_neighbours_Å": {"H–C": 1.08, "N–C": 1.34, "N–Ni": 1.98, "Ni–Br": 2.41}, "neighbours": {"N1": "2 C at 1.35 and 1.45 Å and 1 N at 1.36 Å", "N2": "1 C at 1.34 Å, 1 N at 1.36 Å (C–N–N 106°) and 1 Ni at 1.98 Å", "N3": "2 C at 1.34 Å (119° apart) and 1 Ni at 2.05 Å", "H1, H2, H3, H4, H5, H6, H7, H8, H9, H10, H11, H12 and H13": "1 C at 1.08 to 1.10 Å", "Ni": "2 N at 1.98 and 2.05 Å (90° apart) and 3 Br (1 at 2.41, 1 at 2.50 and 1 at 2.61 Å)", "C1": "2 H at 1.09 and 1.10 Å (108° apart), 1 N at 1.45 Å and 1 C at 1.50 Å (N–C–C 114°)", "C2, C4 and C7": "1 N at 1.34 to 1.35 Å and 2 C at 1.38 to 1.50 Å", "C3 and C6": "3 H at 1.09 Å and 1 C at 1.48 Å", "C5, C8, C9 and C10": "1 H at 1.08 to 1.09 Å and 2 C at 1.38 to 1.40 Å (C–C–C 107 to 119°)", "C11": "1 H at 1.08 Å, 1 N at 1.34 Å and 1 C at 1.38 Å (N–C–C 123°)", "Br1": "2 Ni at 2.50 and 2.61 Å (98° apart)", "Br2": "1 Ni at 2.41 Å"}, "shortest_distances_of_other_pairs_Å": {"Ni–Ni": 3.86}, "lowest_mixture_of_other_formulas": [{"formula": "NH4Br", "space_group": "P-43m", "share_of_atoms": 0.4, "formation_energy_eV_per_atom": -0.6, "structure_is_from": "the Materials Project"}, {"formula": "C", "share_of_atoms": 0.35}, {"formula": "NH3", "space_group": "P2_13", "share_of_atoms": 0.133, "formation_energy_eV_per_atom": -0.365, "structure_is_from": "the Materials Project"}, {"formula": "CH4", "space_group": "I-43m", "share_of_atoms": 0.083, "formation_energy_eV_per_atom": -0.258, "structure_is_from": "the Materials Project"}, {"formula": "Ni", "share_of_atoms": 0.033}], "energy_above_that_mixture_meV_per_atom": 192}, "structure": {"cell": {"a": 7.368, "b": 8.63, "c": 10.758, "alpha": 72.03, "beta": 73.13, "gamma": 84.02}, "sites": [["N", "2i", 0.0365, 0.4289, 0.2003], ["N", "2i", 0.0657, 0.2675, 0.2097], ["N", "2i", 0.3304, 0.7301, 0.6565], ["H", "2i", 0.0408, 0.7624, 0.046], ["H", "2i", 0.0714, 0.5684, 0.5992], ["H", "2i", 0.1038, 0.3859, 0.724], ["H", "2i", 0.1786, 0.0181, 0.1015], ["H", "2i", 0.2046, 0.7365, 0.1416], ["H", "2i", 0.1968, 0.2685, 0.411], ["H", "2i", 0.2846, 0.7487, 0.9669], ["H", "2i", 0.2433, 0.5698, 0.3668], ["H", "2i", 0.3682, 0.1266, 0.9703], ["H", "2i", 0.3977, 0.4486, 0.9396], ["H", "2i", 0.3899, 0.0462, 0.1382], ["H", "2i", 0.4289, 0.3332, 0.6874], ["H", "2i", 0.4801, 0.0892, 0.3845], ["Ni", "2i", 0.1109, 0.8963, 0.648], ["C", "2i", 0.1073, 0.5184, 0.6963], ["C", "2i", 0.1653, 0.5221, 0.0929], ["C", "2i", 0.1738, 0.7013, 0.0604], ["C", "2i", 0.2141, 0.2589, 0.1044], ["C", "2i", 0.2799, 0.4159, 0.0293], ["C", "2i", 0.2917, 0.1034, 0.0773], ["C", "2i", 0.3046, 0.5714, 0.6764], ["C", "2i", 0.3358, 0.32, 0.3832], ["C", "2i", 0.362, 0.4842, 0.3601], ["C", "2i", 0.4553, 0.4605, 0.6705], ["C", "2i", 0.4933, 0.2175, 0.3716], ["Br", "2i", 0.1467, 0.8838, 0.4128], ["Br", "2i", 0.22, 0.0589, 0.7577]], "relaxed_in": "r²SCAN+rVV10", "before_relaxation": {"source": "a measured one from the Crystallography Open Database", "space_group": "P-1", "cell": {"a": 7.499, "b": 8.663, "c": 10.943, "alpha": 71.88, "beta": 72.83, "gamma": 83.94}, "sites": [["N", "2i", 0.0373, 0.4289, 0.2025], ["N", "2i", 0.0663, 0.2671, 0.2119], ["N", "2i", 0.3256, 0.7298, 0.6554], ["H", "2i", 0.0458, 0.7488, 0.0525], ["H", "2i", 0.0721, 0.565, 0.6081], ["H", "2i", 0.103, 0.3996, 0.717], ["H", "2i", 0.1828, 0.029, 0.1054], ["H", "2i", 0.1978, 0.7304, 0.1328], ["H", "2i", 0.2244, 0.2845, 0.399], ["H", "2i", 0.2634, 0.7447, 0.9767], ["H", "2i", 0.271, 0.5618, 0.3598], ["H", "2i", 0.3483, 0.1249, 0.9835], ["H", "2i", 0.3735, 0.4452, 0.9518], ["H", "2i", 0.3751, 0.0563, 0.1308], ["H", "2i", 0.4245, 0.3476, 0.6878], ["H", "2i", 0.4814, 0.1091, 0.3822], ["Ni", "2i", 0.1088, 0.8987, 0.6453], ["C", "2i", 0.1045, 0.5195, 0.694], ["C", "2i", 0.1621, 0.522, 0.0945], ["C", "2i", 0.1677, 0.7018, 0.0613], ["C", "2i", 0.2105, 0.26, 0.1065], ["C", "2i", 0.2733, 0.4168, 0.0313], ["C", "2i", 0.2856, 0.1042, 0.0792], ["C", "2i", 0.2996, 0.5712, 0.6752], ["C", "2i", 0.3463, 0.3243, 0.3783], ["C", "2i", 0.3737, 0.4875, 0.3561], ["C", "2i", 0.4467, 0.4592, 0.6716], ["C", "2i", 0.5, 0.2204, 0.3697], ["Br", "2i", 0.1442, 0.8832, 0.4147], ["Br", "2i", 0.2179, 0.0595, 0.7527]]}}, "measured": ["Measured at 100 K: a = 7.499 Å, b = 8.663 Å, c = 10.943 Å, α = 71.88°, β = 72.83° and γ = 83.94° (Ojwach et al., Organometallics, 2009; COD 4068298). The relaxed volume is 3.5% smaller. In the measured cell, the relaxed fractional coordinates put every atom but H within 0.09 Å of its measured place, and every H within 0.25 Å. A measured place of H is often rough, above all where it was found with X-rays, which hardly see H and put it too near the atom that it is bonded to."], "notes_on_the_results": {"notes": ["DFT reaches this structure both by itself and after a learned potential has taken the relaxation's first steps. No distortion of lower symmetry was looked for, except any that an order of spins or orbitals brings, so the crystal may be unstable against one.", "Some of its opposed spins lie within one molecule or ion, so they may only be paired there, with no long-range order.", "Through its 2 N and 3 Br, Ni shares an edge with 1 Ni. That count leaves out C.", "The strongest bonds, judged by their lengths, form separate Ni₂C₂₂N₆H₂₆Br₄ groups, and the shortest contact between those is H–H at 2.31 Å. Between atoms other than H it is N–C at 3.24 Å.", "The formation energy is relative to N₂ molecules, H₂ molecules, ferromagnetic fcc Ni, graphite and solid Br₂."]}, "run_times": {"relaxation_and_ground_state": ["The learned potential PET-OMat, first guess at the structure, which DFT may not use (60 atoms): 31 s on 4 vCPUs (Intel Xeon).", "r²SCAN+rVV10 single point, 24 runs: from 8 s (60 atoms, 12 k-points, light settings) to 22 s (120 atoms, 6 k-points, spin-polarised, light settings) on 16 vCPUs, summing to 5.9 min.", "r²SCAN+rVV10 relaxation, 6 runs (spin-polarised): from 21 s (60 atoms, 18 k-points, 2 steps) to 3.8 min (120 atoms, 48 k-points, 7 steps) on 16 vCPUs (AMD EPYC), summing to 8.3 min.", "r²SCAN+rVV10 single point with band energies, 2 runs (120 atoms, 48 k-points, spin-polarised): 2.0 min (bands at 30 k-points) and 2.5 min (bands at 48 k-points) on 16 vCPUs (AMD EPYC).", "Together these used 5.0 vCPU-hours."]}}